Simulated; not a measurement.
{"formula": "Y2Pd3ZnGa4", "space_group": "P-4m2", "property": "electric field gradients and quadrupole couplings", "method": {"name": "r²SCAN", "program": "our DFT code", "known_error": "In our tests on 74 crystals, 83 quadrupole couplings of various elements lay typically 10% from the measured ones, and within 25% four times in five, though small ones can be far off."}, "notes": ["The gradients are for atoms at rest. Vzz is the tensor's principal value of largest size. A coupling is the size of eQVzz/h, for the isotope's tabulated quadrupole moment Q (Stone, IAEA, INDC(NDS)-0833, 2021). A site's number counts its element's sites in the structure's order."], "caution": "Some of these results are doubtful; see the notes after them.", "structure": {"cell": {"a": 4.131, "c": 10.712}, "sites": [["Y", "2g", 0, 0.5, 0.2515], ["Pd", "1a", 0, 0, 0], ["Pd", "2g", 0, 0.5, 0.6354], ["Zn", "1b", 0.5, 0.5, 0], ["Ga", "1c", 0.5, 0.5, 0.5], ["Ga", "1d", 0, 0, 0.5], ["Ga", "2g", 0, 0.5, 0.8641]], "relaxed_in": "r²SCAN", "starting_structure": "a calculated one from the Alexandria database"}, "values": {"sites": {"Y": {"Vzz_1e21_V_per_m2": 4.52, "asymmetry": 0.1}, "Pd1": {"Vzz_1e21_V_per_m2": -2.09, "asymmetry": 0.0, "isotope": "105Pd", "quadrupole_coupling_size_MHz": 33.3, "highest_NQR_line_MHz": 10.0}, "Pd2": {"Vzz_1e21_V_per_m2": 0.65, "asymmetry": 0.54, "isotope": "105Pd", "quadrupole_coupling_size_MHz": 10.4, "highest_NQR_line_MHz": 2.97}, "Zn": {"Vzz_1e21_V_per_m2": -0.69, "asymmetry": 0.0, "isotope": "67Zn", "quadrupole_coupling_size_MHz": 2.05, "highest_NQR_line_MHz": 0.615}, "Ga1": {"Vzz_1e21_V_per_m2": -3.03, "asymmetry": 0.0, "Vzz_axis": "along c", "isotope": "69Ga", "quadrupole_coupling_size_MHz": 12.5, "highest_NQR_line_MHz": 6.27}, "Ga2": {"Vzz_1e21_V_per_m2": -3.14, "asymmetry": 0.0, "Vzz_axis": "along c", "isotope": "69Ga", "quadrupole_coupling_size_MHz": 13.0, "highest_NQR_line_MHz": 6.49}, "Ga3": {"Vzz_1e21_V_per_m2": 1.69, "asymmetry": 0.37, "Vzz_axis": "at right angles to c", "isotope": "69Ga", "quadrupole_coupling_size_MHz": 6.98, "highest_NQR_line_MHz": 3.57}}}, "ground_state": {"method": "r²SCAN", "program": "our DFT code", "energy_above_hull_meV_per_atom": 47, "magnetic_order": "none"}, "notes_on_the_results": {"notes": ["By Löwdin's projections, Ga1's p orbital along the axis of Vzz holds 0.87 electrons, and the two across it 0.72 each on average; Ga2's p orbital along the axis of Vzz holds 0.87 electrons, and the two across it 0.72 each on average; Ga3's p orbital along the axis of Vzz holds 0.96 electrons, and the two across it 0.88 each on average. These counts move charge from anions to cations, so they compare only between sites with like neighbours, and to about 0.03 electron. In our tests an imbalance of under 0.2 electron followed the gradient poorly.", "The gradient at Pd1 and Pd2 is what is left of large parts that cancel. In our repeats of gradients over 0.3 × 10²¹ V/m² that passed our other checks, our DFT code's and VASP's sizes differed by over a quarter at 3 of 36 sites of Pd and 12 of 55 of Pt.", "At Y, Pd1, Pd2 and Zn, a coarser mesh of k-points may change the gradient by up to a quarter, or by 0.04 × 10²¹ V/m² where it is small."]}, "run_times": {"this_property": ["Our DFT code, r²SCAN single point with electric field gradients (10 atoms, 2,250 k-points): 38 s on 16 vCPUs (AMD EPYC).", "Our DFT code, r²SCAN single point with electric field gradients (10 atoms, 968 k-points): 46 s on 4 vCPUs (AMD EPYC).", "Our DFT code, r²SCAN single point (10 atoms, 486 k-points): 46 s on 4 vCPUs (AMD EPYC).", "Together these used 16 vCPU-minutes."]}}